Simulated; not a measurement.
{"fragment": "cyclo[CCHCHCHCH]", "formula": "C5H4", "face": "IrSi(011)", "about": "Part of a network of reactions for the thermal atomic layer deposition of IrSi on itself. The slab was cut from the crystal at rev-vdW-DF2's lattice (a = 5.556, b = 3.295, c = 6.265 Å), and is 7.4 Å thick, with its lowest 50% of atoms held and Si outermost. In rev-vdW-DF2 it had the lowest surface energy, by only 1 to 3%, of 38 endings of 9 low-index faces that aren't polar, each in its smallest cell, at chemical potentials midway between those of the film's equilibria with its two neighbouring solids. In rev-vdW-DF2's tests of this slab with Cl, CO and an adatom, a finer k-mesh than the energies' moved an energy of adsorption by up to 0.03 eV (1.6%), and more held layers by 0.07 eV (4.1%), where the percentages are of those energies' mean size.", "method": "Plane-wave PAW DFT. rev-vdW-DF2 made the structures and vibrations, from starts that learned potentials proposed, and r²SCAN+rVV10, optB88-vdW and RPBE are single points on those structures. optB88-vdW is close kin to rev-vdW-DF2, so their agreement shows little, and RPBE has no dispersion, so it binds large fragments too weakly. A star marks what is adsorbed. Each fragment is alone in its cell on a clean face, where a film that grows is crowded and rough. Energies are electronic, with no zero-point energy unless they say so. The slab is Ir48Si48, with its lowest 48 atoms held, in a cell of 1.57 nm² by 25 Å, with a dipole correction. Its k-mesh is 2×2 shifted for structures and 2×2 shifted for energies, which are extrapolated from a Gaussian smearing of 0.2 eV. Each energy had a search for lower electronic states. rev-vdW-DF2's also tested for a magnet, and the other methods have spin only where it found one. Free molecules and solids were relaxed in rev-vdW-DF2 too, in cells and meshes of their own, and each method has one cutoff for them and the slab. Atoms count as bonded within 1.22 times the sum of their covalent radii plus 0.1 Å, and hollows of different stacking aren't told apart. Wavenumbers are with the slab held still, so by the reduced mass the stretch of a bond to one of its atoms is too low, by up to about half where that atom is much the lighter.", "search": "The learned potential PET-MAD relaxed 112 starts, which were made by docking it at random sites. It then tried 96 changes to the lowest. Another learned potential relaxed 144 more starts. DFT relaxed 5 of the proposed structures.", "known_errors": ["Against 9 binding energies of H, O and small molecules on Ru, Rh and Ir, derived from measurements, the mean absolute error was 0.33 eV (29% of the mean size) in rev-vdW-DF2, 0.49 (43%) in r²SCAN+rVV10, 0.33 (29%) in optB88-vdW and 0.29 (25%) in RPBE. In rev-vdW-DF2, all of them were too strong. RPBE's error is mostly that of NH₃ and two alkanes, which it binds too weakly or not at all. In rev-vdW-DF2, 7 differences between them of over 0.2 eV (0.61 on average) were 25% off, and 100% had the right sign. So rev-vdW-DF2 missed our pass mark (0.2 eV and 25%, with differences under 50% off and 85% right in sign). Trends between faces are barely tested. No measured case had a halogen, a precursor or a large ligand, or was on Mo or a compound.", "A random 75 early fragments were searched again, about three times as hard and from another seed. In rev-vdW-DF2 that found a state over 0.1 eV lower (3% of a mean formation energy) in 6 of them, by at most 0.8 eV. The larger ones among them had had about 50 to 65 starts on PET-MAD, where later ones have 112."], "first_starts_that_became_something_else_on_PET-MAD": {"cyclo[CCCHCHCH]* + H*": 1}, "formation_energy_eV": {"reaction": "5 CH4(g) → cyclo[CCHCHCHCH]* + 8 H2(g)", "rev-vdW-DF2": 5.56, "r²SCAN+rVV10": 6.03, "optB88-vdW": 5.65, "RPBE": 7.01, "range": "1.45 eV, 24% of their mean size (0.47 eV without RPBE)", "signs": "agree"}, "in_rev-vdW-DF2": {"bonded": "C to 1 Ir and 1 Si; C to 1 Si", "bonds_to_the_slab_Å": {"C1–Si(s)": [1.9], "C1–Ir(s)": [2.3], "C8–Si(s)": [2.01]}, "own_bonds_Å": {"C1–C2": 1.42, "C2–H3": 1.09, "C2–C4": 1.42, "C4–H5": 1.09, "C4–C6": 1.38, "C6–H7": 1.09, "C1–C8": 1.53, "C6–C8": 1.46, "C8–H9": 1.1}, "bader_charge_e": -1.05, "bader_charges_e": {"C1": -0.71, "C2": -0.03, "H3": 0.07, "C4": -0.02, "H5": 0.04, "C6": -0.03, "H7": 0.05, "C8": -0.49, "H9": 0.07}, "work_function_eV": {"clean": 4.95, "with_it": 4.58}, "d_band_centre_of_the_bonded_atoms_when_clean_eV": -2.14, "largest_move_of_a_slab_atom_Å": 0.3, "poses_and_their_eV_above_it_on_the_structures_mesh": [["C to 1 Ir and 1 Si; C to 1 Si", 0.0], ["C to 1 Si (×2); C to 1 Ir", 0.1], ["C to 1 Si (×2); C to 1 Ir", 0.19], ["C to 1 Si (×2); C to 1 Ir", 0.33]], "structure_Å": "C1 0.00 0.00 1.30; C2 -1.21 0.46 1.87; H3 -1.65 1.43 1.67; C4 -1.74 -0.51 2.77; H5 -2.67 -0.41 3.32; C6 -0.88 -1.59 2.82; H7 -1.01 -2.48 3.43; C8 0.21 -1.41 1.88; H9 1.22 -1.68 2.21; Ir(s) -0.85 -0.30 -0.81; Si(s) 1.22 0.82 0.09; Si(s) -0.03 -2.38 0.14"}, "run_times": ["a search for a fragment's poses with the learned potential PET-MAD (105 atoms): 521 s on 16 vCPUs (AMD EPYC).", "relaxations with a learned potential, and not DFT (105 atoms): 18 s on one shared H100.", "rev-vdW-DF2 relaxation of a slab, 6 runs (96 to 105 atoms): 55 to 250 s each on 16 vCPUs (AMD EPYC, Intel Xeon).", "rev-vdW-DF2 single point on a slab, with a search for lower electronic states, 4 runs (96 to 105 atoms): 29 to 880 s each on 16 vCPUs (AMD EPYC, Intel Xeon).", "r²SCAN+rVV10 single point on a slab, with a search for lower electronic states, 2 runs (96 to 105 atoms): 116 to 499 s each on 16 vCPUs (AMD EPYC, Intel Xeon).", "optB88-vdW single point on a slab, with a search for lower electronic states, 2 runs (96 to 105 atoms): 31 to 48 s each on 16 vCPUs (AMD EPYC).", "RPBE single point on a slab, with a search for lower electronic states, 2 runs (96 to 105 atoms): 21 to 41 s each on 16 vCPUs (AMD EPYC, Intel Xeon).", "rev-vdW-DF2 force constants of an adsorbate by finite differences in the DFT code, 2 runs (105 atoms): 463 to 606 s each on 16 vCPUs (AMD EPYC)."]}